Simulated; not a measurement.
{"formula": "Ca3Hf2TaN6", "space_group": "C2/m", "property": "plasma frequency and Fermi velocity", "method": {"name": "r²SCAN", "program": "The DFT code and BoltzTraP2 26.3.1", "known_error": "In our tests on 28 metals, its plasma frequencies missed the measured ones by 13% in the median and were mostly too high, most of all in the magnets Fe and FeSn, at 1.7 and 2.6 times the measured."}, "notes": ["BoltzTraP2 interpolated the bands from 384 irreducible k-points. The sums over the Fermi surface are at 300 K, without spin–orbit coupling. The plasma frequency is Drude's, unscreened. All electrons are taken to have one mean free path λ, which isn't calculated. Correlations that make electrons heavier are left out."], "structure": {"cell": {"a": 14.521, "b": 3.238, "c": 6.705, "beta": 106.02}, "sites": [["Ca", "2a", 0, 0, 0], ["Ca", "4i", 0.3336, 0, 0.6664], ["Hf", "4i", 0.3337, 0, 0.166], ["Ta", "2c", 0, 0, 0.5], ["N", "4i", 0.154, 0, 0.5977], ["N", "4i", 0.1744, 0, 0.0635], ["N", "4i", 0.494, 0, 0.2778]], "relaxed_in": "r²SCAN", "starting_structure": "a calculated one from the Alexandria database"}, "values": {"plasma_frequency_eV": 3.58, "rms_fermi_velocity_1e5_m_per_s": 6.51, "resistivity_times_mean_free_path_1e-16_ohm_m2": 25.7, "lowest_plasma_frequency_eV": 3.06, "highest_plasma_frequency_eV": 4.09, "resistivity_times_mean_free_path_along_best_axis_1e-16_ohm_m2": 20.8, "resistivity_times_mean_free_path_along_worst_axis_1e-16_ohm_m2": 34.2}, "ground_state": {"method": "r²SCAN", "program": "dft", "energy_above_hull_meV_per_atom": 0, "magnetic_order": "none"}, "notes_on_the_results": {"notes": ["The plasma frequency is 4.09 eV along b, 3.53 at 8° from the normal to the ab plane and 3.06 at 8° from a, with a root mean square of 3.58. On their own k-mesh, these sums have 0.15 states per eV and atom at the Fermi level.", "The resistivity times λ is 20.8 × 10⁻¹⁶ Ω m² along b, 25.2 at 6° from the normal to the ab plane and 34.2 at 6° from a, with a harmonic mean of 25.7.", "The remaining notes are on the crystal's structure and ground state.", "The ground state's Fermi level lies about 1.2 eV above a gap of about 0.6 eV, with 1 electron between them for every 12 atoms."]}, "run_times": {"this_property": ["r²SCAN single point with band energies, 3 runs (12 atoms, 288 k-points): from 11 s (bands at 144 k-points) to 25 s (bands at 320 k-points) on 16 vCPUs (AMD EPYC), summing to 49 s.", "BoltzTraP2, band interpolation and Boltzmann transport, 2 runs (12 atoms, 2 bands): 4 s (144 irreducible k-points) and 4 s (384 irreducible k-points) on 4 vCPUs (Intel Xeon).", "Together these used 14 vCPU-minutes."]}}